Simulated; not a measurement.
{"material": "amorphous Al₆₅Hf₃₅ oxide", "nominal_atomic_percent": {"Al": 24.3, "Hf": 13.08, "O": 62.62}, "how_its_cells_were_made": "The learned potential PET-MAD-S 1.6 cooled 6 melts of about 99 atoms (starting temperature 4000 to 4300 K) at 89 to 95 K/ps, with its pressure corrected to DFT's, to 45% of their starting temperature, and then to 300 K in a few ps. VASP, in r²SCAN+rVV10 without spin, then relaxed each glass's atoms and volume at 0 K. Springs kept the hot anions from pairing. So fast a quench leaves more disorder than a real glass has, and the composition may really crystallise or unmix.", "cell": "Number 2 of 6. One cell's values scatter about the glass's.", "atoms_in_the_cell": {"Al": 24, "Hf": 13, "O": 62}, "structure": {"method": "A learned potential's quench, last relaxed in r²SCAN+rVV10 by our DFT code.", "cubic_cell_side_angstrom": 10.449, "positions_angstrom": {"Al": [[5.46, 9.48, 1.99], [3.72, 2.48, 9.01], [7.57, 8.12, 6.01], [8.71, 6.3, 8.23], [5.26, 6.25, 5.57], [1.48, 1.08, 0.29], [0.31, 3.84, 9.04], [2.18, 7.52, 4.69], [9.49, 1.09, 9.32], [8.84, 8.91, 8.95], [7.26, 5.9, 3.66], [8.6, 3.35, 7.05], [4.07, 5.74, 2.7], [3.48, 2.63, 2.63], [0.48, 3.13, 1.47], [0.85, 2.44, 6.25], [5.89, 1.98, 0.63], [9.04, 3.17, 4.12], [9.71, 8.04, 3.2], [10.14, 6.21, 0.31], [9.65, 5.95, 5.19], [0.82, 7.11, 7.55], [3.48, 1.63, 5.83], [1.52, 4.46, 3.98]], "Hf": [[4.14, 9.7, 9.93], [6.39, 6.75, 0.12], [2.99, 4.69, 6.86], [9.13, 0.1, 4.75], [8.41, 0.59, 1.6], [5.98, 4.24, 8.37], [7.83, 4.26, 1.37], [2.09, 10.44, 3.19], [6.64, 0.66, 7.44], [3.33, 6.08, 9.85], [5.05, 9.45, 5.09], [1.48, 9.84, 7.58], [1.76, 7.93, 1.49]], "O": [[0.17, 3.53, 3.24], [7.26, 6.44, 5.38], [9.84, 6.43, 6.84], [4.88, 2.83, 1.7], [2.92, 7.05, 2.95], [8.6, 0.15, 8.02], [1.55, 6.1, 0.49], [3.79, 9.92, 1.79], [8.48, 1.6, 3.49], [3.19, 1.13, 10.01], [9.58, 1.95, 5.97], [3.69, 4.25, 9.01], [9.03, 6.45, 3.62], [6.35, 0.43, 1.39], [5.07, 4.87, 6.67], [0.74, 0.64, 9.09], [10.2, 5.53, 9.1], [7.94, 7.93, 7.73], [3.37, 6.26, 5.5], [7.2, 9.98, 5.81], [8.46, 7.08, 9.93], [3.49, 1.49, 4.03], [1.35, 9.97, 1.26], [6.98, 2.62, 7.19], [3.71, 2.66, 7.23], [2.96, 4.32, 2.96], [1.32, 3.16, 10.31], [9.37, 2.77, 8.66], [3.21, 9.52, 8.17], [7.82, 4.87, 7.78], [10.07, 1.64, 0.83], [3.16, 9.21, 4.57], [1.88, 1.0, 6.42], [5.42, 5.79, 3.83], [7.18, 6.16, 1.87], [2.22, 6.17, 8.05], [5.55, 7.94, 6.16], [2.07, 3.42, 5.31], [1.13, 3.65, 7.52], [9.21, 4.25, 5.54], [0.95, 5.96, 4.67], [6.79, 4.7, 10.2], [1.96, 1.92, 1.95], [9.16, 8.54, 5.11], [9.75, 4.55, 1.01], [10.2, 7.52, 1.5], [0.52, 0.55, 4.23], [5.24, 6.34, 8.96], [4.55, 5.9, 1.03], [7.61, 2.39, 0.76], [5.48, 2.4, 9.38], [5.76, 10.2, 8.9], [8.87, 9.58, 2.87], [6.03, 8.96, 3.49], [1.02, 8.49, 3.47], [0.14, 8.44, 8.57], [1.46, 8.21, 6.31], [3.03, 8.05, 10.3], [7.71, 4.12, 3.38], [8.81, 10.07, 10.34], [4.93, 0.68, 6.19], [5.64, 8.52, 0.53]]}}, "density": {"method": "The volume that VASP's r²SCAN+rVV10 gave after the learned potential's quench.", "known_error": "It was 4% from the measured density (root mean square) in 45 oxide glasses and dense films.", "g_per_cm3": 5.76}, "thermal_conductivity": {"method": "Calculated by the harmonic theory of Allen and Feldman, in r²SCAN+rVV10 without spin, by our plane-wave PAW DFT code. That relaxed the cell's atoms again at its volume, to 0.003 eV/Å, and found its force constants by perturbation theory, at 500 eV and Γ. They were interpolated to 4×4×4 wavevectors, with the long-ranged forces of the Born charges. A mode's diffusivity sums its couplings to the others by the heat flux, and we gave that sum's delta function a Gaussian's standard deviation of 1.4 meV, which is four spacings of the lower half of the modes. The modes have Bose–Einstein statistics, and the structure is frozen at every temperature. Anharmonicity, the long free paths of sound waves, any electrons' heat and a film's interfaces are left out.", "known_error": "It usually reads low, and it failed its check on films. For about 55 bulk oxide glasses at room temperature, it gave a median 0.8 of the measured value, and 0.65 to 1.1 for eight in ten. About a quarter of those were measured as diffusivities, which we multiplied by our own heat capacities. For 19 oxide and nitride films the median was 0.8 too, but that range was 0.5 to 1.6, and it predicted the changes between one laboratory's films no better than assuming none. In–Zn and In–Ga–Zn oxides read 0.45 to 0.75, and no oxide of Hf or Zr could be checked. Other temperatures are nearly unchecked, and the cold values can be much lower still, as Si₃N₄'s was at 100 K.", "at_300_k_w_per_m_k": 0.951, "along_x_y_and_z_at_300_k_w_per_m_k": [0.919, 0.946, 0.988], "by_temperature_w_per_m_k": {"100 K": 0.393, "150 K": 0.587, "200 K": 0.743, "250 K": 0.862, "300 K": 0.951, "400 K": 1.07, "500 K": 1.13, "600 K": 1.18}}, "dielectric_response": {"method": "Perturbation theory in r²SCAN+rVV10 by our DFT code, on a shifted 2×2×2 mesh, with the ions' part from the harmonic modes at Γ. One soft mode can dominate that part in a cell.", "known_error": "These weren't themselves checked against measurements. In 356 oxide cells both constants were a median 2% above those of a method in VASP, whose static constant erred by about 25% against measured oxides. That one was 1.6 to 1.8 times too high for five of nine films with much La or Zr, and only 0.4 to 0.6 of the four highest measured constants, those of Nb₂O₅, SrTa₂O₆, LaLuO₃ and a bismuth borate.", "electronic_dielectric_constant": 3.39, "static_dielectric_constant": 12.4, "mean_born_charges_e": {"Al": 2.92, "Hf": 4.56, "O": -2.09}}, "run_times": ["r²SCAN+rVV10 relaxation, perturbation theory with a field and Allen–Feldman sums in our DFT code (99 atoms): 479 s on 16 vCPUs (AMD EPYC)."]}